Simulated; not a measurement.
{"formula": "NH4TiOF3", "space_group": "Pma2", "property": "phonon spectrum", "method": {"name": "harmonic phonons by finite displacements in r²SCAN+rVV10", "program": "Our DFT code for the forces and phonopy 4.13 for the interpolation, with our own scripts for the force constants and sums", "known_error": "In our tests of r²SCAN, 11 of 136 crystals with a measured structure had an imaginary mode, and in 7 crystals whose lowest mode was at 20i to 73i cm⁻¹, VASP's lay within 9 cm⁻¹ of it."}, "notes": ["The force constants are from frozen waves at 8 distinct wavevectors, on a superlattice that is at least 7 Å across.", "The LO–TO splitting is from Born charges and ε∞ found by perturbation theory in our DFT code with r²SCAN.", "The optical frequencies at Γ are without the shift of the longitudinal modes.", "The zone's boundary is listed only where a wave doubles the cell.", "The dispersion's lines are in the reciprocal axes of the conventional cell, and run from Γ up to the wave that doubles the primitive cell. A point with * is interpolated, which is least sure for the lowest branches, and can make a real mode imaginary. At ζ = 0 the longitudinal modes have their shift for that direction. On a superlattice under 10 Å across, a low mode with * can be off by half or more, as one was in our test of HfVGe.", "A negative frequency is an imaginary one.", "Wavevectors q are in the reciprocal axes of the conventional cell.", "The remaining notes are on the crystal's structure and ground state.", "In a wide-gap oxide of Ti, V, Nb, Ta, Mo or W, the gap in r²SCAN+rVV10 is typically 0 to 15% below the measured edge of absorption, by our tests."], "caution": "Some of these results are doubtful; see the notes after them.", "values": {"has_imaginary_modes": true, "most_imaginary_frequency_cm-1": -213, "most_imaginary_at": "Γ", "highest_frequency_cm-1": 3454, "optical_frequencies_at_gamma_cm-1": [-213, -100, -15, 94, 98, 110, 132, 135, 138, 158, 161, 165, 180, 190, 192, 194, 214, 218, 240, 243, 249, 262, 302, 321, 334, 378, 378, 390, 418, 418, 443, 478, 501, 510, 516, 556, 560, 564, 845, 1399, 1419, 1441, 1471, 1480, 1514, 1687, 1707, 1748, 1781, 3029, 3042, 3347, 3357, 3390, 3414, 3438, 3440], "highest_longitudinal_frequency_at_gamma_cm-1": 3450, "frequencies_at_zone_boundary_cm-1": {"q = (0, 1/2, 0)": [-210, -110, -94, 36, 41, 80, 94, 110, 115, 121, 140, 150, 150, 151, 176, 177, 193, 196, 198, 228, 232, 239, 240, 268, 269, 303, 318, 346, 386, 405, 408, 410, 421, 447, 452, 491, 502, 547, 551, 579, 690, 840, 1399, 1435, 1441, 1468, 1485, 1514, 1686, 1716, 1749, 1778, 3045, 3058, 3348, 3357, 3390, 3412, 3438, 3449], "q = (0, 1/2, 1/2)": [-193, -98, -58, 30, 51, 54, 102, 117, 120, 124, 145, 153, 161, 189, 201, 204, 210, 228, 230, 254, 260, 261, 276, 318, 325, 365, 367, 370, 393, 395, 406, 407, 428, 460, 461, 477, 520, 531, 557, 593, 639, 837, 1418, 1448, 1449, 1486, 1507, 1536, 1684, 1690, 1708, 1747, 3036, 3044, 3355, 3357, 3390, 3413, 3434, 3448], "q = (0, 0, 1/2)": [-192, -92, -86, -59, -58, -41, 102, 106, 142, 142, 144, 158, 171, 177, 184, 216, 220, 225, 227, 249, 260, 266, 267, 317, 325, 361, 368, 374, 380, 395, 405, 411, 432, 474, 490, 505, 522, 527, 534, 536, 643, 836, 1418, 1438, 1448, 1488, 1505, 1542, 1685, 1686, 1708, 1750, 3030, 3052, 3351, 3359, 3390, 3414, 3433, 3454], "q = (1/2, 1/2, 0)": [-102, -102, 65, 65, 90, 90, 114, 114, 121, 121, 157, 157, 169, 169, 188, 188, 197, 197, 208, 208, 256, 256, 261, 261, 295, 295, 354, 354, 393, 393, 403, 403, 454, 454, 463, 463, 501, 501, 624, 624, 806, 806, 1411, 1411, 1453, 1453, 1500, 1500, 1705, 1705, 1764, 1764, 3041, 3041, 3352, 3352, 3405, 3405, 3439, 3439], "q = (1/2, 0, 1/2)": [-90, -90, -59, -59, 92, 92, 117, 117, 146, 146, 165, 165, 186, 186, 190, 190, 210, 210, 262, 262, 292, 292, 330, 330, 340, 340, 369, 369, 393, 393, 410, 410, 435, 435, 496, 496, 523, 523, 534, 534, 783, 783, 1427, 1427, 1466, 1466, 1527, 1527, 1685, 1685, 1730, 1730, 3038, 3038, 3354, 3354, 3401, 3401, 3444, 3444], "q = (1/2, 1/2, 1/2)": [-70, -70, 43, 43, 86, 86, 122, 122, 144, 144, 149, 149, 182, 182, 195, 195, 223, 223, 267, 267, 298, 298, 328, 328, 336, 336, 374, 374, 390, 390, 408, 408, 431, 431, 463, 463, 522, 522, 574, 574, 780, 780, 1431, 1431, 1465, 1465, 1525, 1525, 1685, 1685, 1729, 1729, 3038, 3038, 3355, 3355, 3400, 3400, 3443, 3443], "q = (1/2, 0, 0)": [-62, -62, 58, 58, 67, 67, 120, 120, 131, 131, 155, 155, 174, 174, 178, 178, 186, 186, 210, 210, 248, 248, 267, 267, 300, 300, 349, 349, 381, 381, 404, 404, 463, 463, 491, 491, 519, 519, 552, 552, 849, 849, 1408, 1408, 1460, 1460, 1499, 1499, 1698, 1698, 1765, 1765, 3035, 3035, 3351, 3351, 3408, 3408, 3438, 3438]}, "dispersion_cm-1": {"(ζ, 0, 0)": {"ζ = 0": [-100, -15, 0, 0, 0, 94, 98, 110, 132, 135, 138, 158, 159, 165, 180, 189, 192, 194, 214, 218, 240, 243, 249, 257, 302, 321, 333, 334, 378, 385, 390, 418, 418, 478, 501, 510, 516, 556, 560, 564, 828, 845, 1399, 1419, 1454, 1471, 1480, 1514, 1687, 1707, 1748, 1781, 3029, 3042, 3347, 3357, 3399, 3415, 3438, 3440], "ζ = 1/4*": [-88, -33, 30, 39, 84, 87, 92, 116, 131, 135, 141, 158, 159, 166, 178, 184, 186, 201, 208, 216, 240, 248, 255, 274, 290, 316, 338, 347, 375, 388, 392, 414, 422, 481, 498, 511, 519, 533, 551, 559, 837, 849, 1401, 1416, 1456, 1466, 1487, 1510, 1691, 1705, 1753, 1776, 3030, 3040, 3348, 3355, 3402, 3413, 3438, 3439], "ζ = 1/2": [-62, -62, 58, 58, 67, 67, 120, 120, 131, 131, 155, 155, 174, 174, 178, 178, 186, 186, 210, 210, 248, 248, 267, 267, 300, 300, 349, 349, 381, 381, 404, 404, 463, 463, 491, 491, 519, 519, 552, 552, 849, 849, 1408, 1408, 1460, 1460, 1499, 1499, 1698, 1698, 1765, 1765, 3035, 3035, 3351, 3351, 3408, 3408, 3438, 3438]}, "(0, ζ, 0)": {"ζ = 0": [-213, -100, -15, 0, 0, 0, 94, 98, 115, 135, 138, 138, 158, 161, 165, 190, 190, 194, 205, 218, 236, 243, 249, 262, 273, 302, 321, 348, 378, 378, 410, 418, 418, 443, 478, 501, 510, 517, 556, 560, 689, 845, 1399, 1436, 1441, 1471, 1485, 1514, 1687, 1707, 1748, 1781, 3042, 3060, 3348, 3357, 3390, 3415, 3438, 3450], "ζ = 1/4*": [-212, -105, -64, 26, 28, 67, 82, 108, 112, 127, 140, 147, 153, 157, 169, 180, 190, 195, 210, 213, 234, 241, 259, 263, 267, 303, 319, 345, 382, 392, 410, 413, 420, 445, 464, 493, 501, 552, 556, 558, 689, 843, 1399, 1436, 1441, 1469, 1485, 1514, 1687, 1712, 1748, 1779, 3044, 3059, 3348, 3357, 3390, 3413, 3438, 3449], "ζ = 1/2": [-210, -110, -94, 36, 41, 80, 94, 110, 115, 121, 140, 150, 150, 151, 176, 177, 193, 196, 198, 228, 232, 239, 240, 268, 269, 303, 318, 346, 386, 405, 408, 410, 421, 447, 452, 491, 502, 547, 551, 579, 690, 840, 1399, 1435, 1441, 1468, 1485, 1514, 1686, 1716, 1749, 1778, 3045, 3058, 3348, 3357, 3390, 3412, 3438, 3449]}, "(0, 0, ζ)": {"ζ = 0": [-213, -100, -15, 0, 0, 0, 94, 98, 110, 132, 136, 146, 158, 161, 179, 180, 190, 192, 194, 214, 218, 240, 249, 262, 302, 321, 334, 356, 378, 390, 395, 418, 418, 443, 478, 510, 517, 552, 560, 564, 647, 845, 1402, 1419, 1441, 1471, 1480, 1529, 1687, 1707, 1748, 1781, 3029, 3060, 3347, 3361, 3390, 3415, 3440, 3450], "ζ = 1/4*": [-202, -107, -66, 44, 64, 76, 84, 124, 124, 125, 137, 153, 171, 173, 182, 194, 204, 217, 222, 235, 243, 250, 263, 304, 324, 327, 346, 366, 370, 384, 401, 413, 420, 439, 488, 511, 525, 527, 544, 549, 654, 841, 1410, 1429, 1445, 1480, 1492, 1535, 1686, 1697, 1729, 1766, 3030, 3056, 3349, 3360, 3390, 3414, 3436, 3452], "ζ = 1/2": [-192, -92, -86, -59, -58, -41, 102, 106, 142, 142, 144, 158, 171, 177, 184, 216, 220, 225, 227, 249, 260, 266, 267, 317, 325, 361, 368, 374, 380, 395, 405, 411, 432, 474, 490, 505, 522, 527, 534, 536, 643, 836, 1418, 1438, 1448, 1488, 1505, 1542, 1685, 1686, 1708, 1750, 3030, 3052, 3351, 3359, 3390, 3414, 3433, 3454]}}, "density_of_states": {"bin_width_cm-1": 200, "percent_of_modes": [22, 24, 15, 2, 2, 0, 0, 10, 7, 0, 0, 0, 0, 0, 0, 3, 5, 5], "percent_imaginary": 4.6}, "mean_frequency_cm-1": null, "zero_point_energy_meV_per_atom": null, "vibrational_entropy_J_per_K_mol_atoms": null, "isochoric_heat_capacity_J_per_K_mol_atoms": null}, "structure": {"cell": {"a": 7.245, "b": 6.237, "c": 3.904}, "sites": [["N", "2c", 0.25, 0.4238, 0], ["H", "2c", 0.25, 0.291, 0.1622], ["H", "2c", 0.25, 0.5604, 0.1455], ["H", "4d", 0.1369, 0.4195, 0.8425], ["Ti", "2a", 0, 0, 0.4992], ["O", "2c", 0.25, 0.07, 0.4602], ["F", "2a", 0, 0, 0.9923], ["F", "4d", 0.0534, 0.705, 0.52]], "relaxed_in": "r²SCAN+rVV10", "starting_structure": "a calculated one from the Open Quantum Materials Database"}, "ground_state": {"method": "r²SCAN+rVV10", "program": "our DFT code", "energy_above_hull_meV_per_atom": 44, "magnetic_order": "none"}, "notes_on_the_results": {"notes": ["There are imaginary modes at 8 of the 8 wavevectors that were calculated. The lowest calculated mode is 213i cm⁻¹ at Γ. It has 57% of its kinetic energy on Ti, 24% on F and 15% on O, and moves the atoms mostly along a. So the crystal would distort at 0 K, unless zero-point motion prevents it. Heat can make such a structure stable, which harmonic phonons can't show.", "The sums over the modes don't count as values, since they need every mode to be real. With every imaginary mode, which is 4.6% of all, taken as a real one of the same size, the sums over the zone give a mean frequency of 910 cm⁻¹, a zero-point energy of 169.2 meV per atom, and at 298 K an entropy of 16.9 and a heat capacity of 14.5 J/(K·mol of atoms). The lowest gap in the spectrum runs from 850 to 1399 cm⁻¹."]}, "run_times": {"this_property": ["Our DFT code, r²SCAN+rVV10 single point (20 atoms, 96 k-points): 20 s on 4 vCPUs (AMD EPYC).", "Our DFT code, r²SCAN+rVV10 single point, 150 runs: from 6 s (20 atoms, 96 k-points) to 17 s (40 atoms, 48 k-points) on 16 vCPUs, summing to 30 min.", "Our DFT code, r²SCAN DFPT permittivity and Born charges with their ground state (20 atoms, 54 k-points, further k-points of its own for the field's response): 26 s on 16 vCPUs (AMD EPYC).", "phonopy, phonon spectrum and thermal properties from given force constants (20 atoms): 5 s on 4 vCPUs (AMD EPYC).", "phonopy, phonon density of states from given force constants (20 atoms): 3 s on 4 vCPUs (AMD EPYC).", "phonopy, phonon dispersion from given force constants (20 atoms): 2 s on 4 vCPUs (AMD EPYC).", "Together these used 8.1 vCPU-hours."]}}